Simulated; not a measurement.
{"formula": "MgInF6", "space_group": "Fm-3m", "property": "electric field gradients and quadrupole couplings", "method": {"name": "r²SCAN", "program": "dft", "known_error": "In our tests on 74 crystals, none a known magnet or with a U, 83 quadrupole couplings lay typically 10% from the measured ones, but small ones can be far off, and in four salts with nearly degenerate d orbitals Fe's Mössbauer splittings were mostly 1.6 to 3 times too large."}, "notes": ["The gradients are for atoms at rest. Vzz is the tensor's principal value of largest size.", "Spin–orbit coupling is left out, which can move the gradients at and beside In. In our tests it moved some heavy elements' by next to nothing, and Bi's in Bi₂Se₃ by over half.", "The gradients are those of the magnetic state, whose order, uneven filling of the orbitals or slight distortion can give a site a gradient or an asymmetry that the structure's symmetry forbids. Where it makes a site's atoms differ, the largest is given.", "The remaining notes are on the crystal's structure and ground state.", "r²SCAN can give a metal moments that are too large, or that the real one lacks, and can choose the wrong order."], "caution": "The crystal's structure or ground state is in some doubt; see the notes after the results.", "values": {"sites": {"Mg": {"Vzz_1e21_V_per_m2": 0.0}, "In": {"Vzz_1e21_V_per_m2": 0.0}, "F": {"Vzz_1e21_V_per_m2": 5.66, "asymmetry": 0.0, "Vzz_axis": "along ⟨100⟩ (along its bonds to In and Mg)"}}}, "structure": {"cell": {"a": 8.061}, "sites": [["Mg", "4a", 0, 0, 0], ["In", "4b", 0.5, 0.5, 0.5], ["F", "24e", 0.2433, 0, 0]], "relaxed_in": "r²SCAN", "starting_structure": "a calculated one from the Alexandria database"}, "ground_state": {"method": "r²SCAN", "program": "dft", "energy_above_hull_meV_per_atom": 167, "magnetic_order": "ferromagnetic"}, "notes_on_the_results": {"notes": ["Among the atoms of F, Vzz lies along 3 different directions.", "By Löwdin's projections, F's p orbital along the axis of Vzz holds 1.85 electrons, and the two across it 1.89 each on average. These counts move charge from anions to cations, so they compare only between sites with like neighbours, and to about 0.03 electron. In our tests an imbalance of under 0.2 electron followed the gradient poorly.", "The remaining notes are on the crystal's structure and ground state.", "The crystal's carriers and moments are those of holes in its anions' p bands. A functional without exact exchange spreads such holes too far, and so can a hybrid on the same symmetric structure. A real crystal would probably trap them, on single anions or in bonds between two, and not be a magnetic metal."]}, "run_times": {"this_property": ["r²SCAN single point with electric field gradients (8 atoms, 15×15×15 k-mesh, spin-polarised): 13 s on 16 vCPUs (AMD EPYC).", "r²SCAN single point with electric field gradients (8 atoms, 11×11×11 k-mesh, spin-polarised): 27 s on 4 vCPUs (AMD EPYC).", "r²SCAN single point (8 atoms, 9×9×9 k-mesh, spin-polarised): 17 s on 4 vCPUs (AMD EPYC).", "Together these used 6.4 vCPU-minutes."]}}